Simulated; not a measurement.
{"formula": "Ti2FeNiSb2", "space_group": "R3m", "property": "lattice thermal conductivity", "of": {"temperature_K": 300}, "method": {"name": "the phonons' Boltzmann equation with three-phonon, four-phonon and isotope scattering, and wave-like tunnelling between branches, on forces from r²SCAN", "program": "The DFT code, phono3py 4.13 and FourPhonon 1.3, with our own scripts for the force constants", "known_error": "In our test of r²SCAN near 300 K on 44 crystals that are bonded in three dimensions, it lay typically 13% above single crystals' measured values and 50% above polycrystals', and one in ten was off by a factor of 2."}, "notes": ["The conductivity is a mean over directions, for the perfect lattice as it is at 0 K, whether or not that survives to this temperature.", "The force constants were fitted to the forces in 186 randomly displaced supercells, with Born charges found by perturbation theory with r²SCAN.", "The strongest bonds set the cubic forces' share, which says little of a loosely held atom.", "The carriers' medians are weighted by the heat that each mode carries, and that of the free path needn't be the product of the other two. These medians follow whichever modes still carry the heat, so more scattering can raise them.", "Branches are counted from the lowest at each wavevector.", "The phonons' mesh has 2,025 wavevectors, and a listed mode's share of the heat is that of all its equivalent wavevectors together. The modes nearest Γ also stand for the longer waves that the mesh misses, so their shares, and those of the lowest frequencies, depend on the mesh.", "Tunnelling between branches is in the conductivity, and is left out of the shares of the heat and of the medians.", "The grains' walls are taken to scatter every phonon.", "The crystal is taken as perfectly ordered, and any mixing of its elements on one kind of site, as in a solid solution, would usually lower the conductivity, and greatly if their masses differ widely.", "An element's sites are numbered in the order in which the structure lists them.", "Wavevectors q are in the reciprocal axes of the conventional cell.", "The values leave out spin–orbit coupling."], "caution": "The crystal's structure or ground state is in some doubt; see the notes after the results.", "values": {"conductivity_W_per_m_K": 17, "conductivity_by_axis_W_per_m_K": {"a": 17, "b": 17, "c": 17}, "isotopically_pure_conductivity_W_per_m_K": 17, "conductivity_in_100_nm_grains_W_per_m_K": 9.0, "frequency_below_which_heat_is_carried_in_100_nm_grains_cm-1": {"50%": 94, "90%": 159}, "percent_of_heat_by_the_lowest_three_branches_in_100_nm_grains": 70, "lattice_thermal_diffusivity_mm2_per_s": 7.6, "isochoric_heat_capacity_MJ_per_m3_K": 2.23, "heat_carriers": {"median_free_path_nm": 89, "median_speed_km_per_s": 3.1, "median_lifetime_ps": 25, "percent_of_heat_capacity_that_carries_half_the_heat": 1.6}, "frequency_below_which_heat_is_carried_cm-1": {"50%": 73, "90%": 137}, "percent_of_heat_by_frequency_cm-1": {"0 to 20": 3, "20 to 40": 15, "40 to 60": 14, "60 to 80": 23, "80 to 100": 17, "100 to 120": 12, "120 to 140": 6, "140 to 160": 4, "160 to 180": 1, "over 180": 5}, "percent_of_heat_by_branch": {"1": 26, "2": 26, "3": 29, "4": 5, "5": 6, "6": 3, "7 to 18": 5}, "modes_that_carry_the_most_heat": [{"branch": 3, "at": "q = (1/15, 0, 0)", "equivalent_wavevectors": 6, "frequency_cm-1": 36, "speed_km_per_s": 5.8, "lifetime_ps": 100, "percent_of_heat": 4.6}, {"branch": 3, "at": "q = (1/15, 1/15, 1/3)", "equivalent_wavevectors": 12, "frequency_cm-1": 69, "speed_km_per_s": 5.5, "lifetime_ps": 43, "percent_of_heat": 2.4}, {"branch": 1, "at": "q = (1/15, 0, 0)", "equivalent_wavevectors": 6, "frequency_cm-1": 20, "speed_km_per_s": 3.2, "lifetime_ps": 160, "percent_of_heat": 2.2}, {"branch": 3, "at": "q = (0, 1/15, 1/3)", "equivalent_wavevectors": 6, "frequency_cm-1": 47, "speed_km_per_s": 5.6, "lifetime_ps": 60, "percent_of_heat": 2.1}, {"branch": 3, "at": "q = (0, 0, 1/3)", "equivalent_wavevectors": 2, "frequency_cm-1": 32, "speed_km_per_s": 5.8, "lifetime_ps": 110, "percent_of_heat": 1.6}, {"branch": 3, "at": "q = (1/15, 0, 1/3)", "equivalent_wavevectors": 6, "frequency_cm-1": 49, "speed_km_per_s": 5.9, "lifetime_ps": 39, "percent_of_heat": 1.5}, {"branch": 2, "at": "q = (1/15, 0, 0)", "equivalent_wavevectors": 6, "frequency_cm-1": 21, "speed_km_per_s": 3.4, "lifetime_ps": 98, "percent_of_heat": 1.5}, {"branch": 3, "at": "q = (2/15, 0, 0)", "equivalent_wavevectors": 6, "frequency_cm-1": 70, "speed_km_per_s": 5.4, "lifetime_ps": 46, "percent_of_heat": 1.2}], "heat_capacity_weighted_anharmonic_linewidth_percent_of_frequency": 0.46, "cubic_forces_at_classical_thermal_displacements_percent_of_harmonic": 13, "four_phonon_percent_of_heat_carrying_phonons_scattering": 2, "tunnelling_percent_of_conductivity": 1}, "structure": {"cell": {"a": 4.176, "c": 20.228}, "sites": [["Ti", "3a", 0, 0, 0], ["Ti", "3a", 0, 0, 0.4927], ["Fe", "3a", 0, 0, 0.1182], ["Ni", "3a", 0, 0, 0.6221], ["Sb", "3a", 0, 0, 0.2447], ["Sb", "3a", 0, 0, 0.7483]], "relaxed_in": "r²SCAN", "starting_structure": "a calculated one from the Materials Project"}, "ground_state": {"method": "r²SCAN", "program": "dft", "energy_above_hull_meV_per_atom": 0, "magnetic_order": "none"}, "notes_on_the_results": {"notes": ["The conductivity would be 3% higher without four-phonon scattering, and 1% lower in the relaxation-time approximation.", "Our own correction for the longest sound waves, which phono3py's mesh samples poorly, gives 9% of the conductivity.", "By the fitted force constants, the lowest optical mode at Γ is 125 cm⁻¹, moving the atoms mostly perpendicular to c, with 68% of its kinetic energy on Sb (37% on Sb1 and 32% on Sb2), 15% on Ni and 13% on Fe; and the lowest mode of the waves that double the cell, at q = (0, 0, 3/2), is 79 cm⁻¹, moving the atoms mostly perpendicular to c, with 54% of its kinetic energy on Sb (30% on Sb2 and 24% on Sb1), 17% on Ti (16% on Ti1), 17% on Ni and 12% on Fe. A mode can be low because its atoms are heavy, so these shares needn't show which atom is held most loosely.", "A separate calculation of its harmonic spectrum, by frozen waves, found no imaginary mode at its own wavevectors.", "The remaining notes are on the crystal's structure and ground state.", "Without spin–orbit coupling, a narrow gap in r²SCAN of a compound of Sb, Te, Hg or Tl can be too wide as well as too narrow."]}, "run_times": {"this_property": ["Drawing of randomly displaced supercells: 1 s on 4 vCPUs (Intel Xeon).", "r²SCAN single point, 186 runs: from 13 s (18 atoms, 16 k-points) to 46 s (30 atoms, 16 k-points) on 4 vCPUs (AMD EPYC), summing to 82 min.", "r²SCAN single point, 4 runs: from 15 s (18 atoms, 4×4×4 k-mesh) to 28 s (30 atoms, 48 k-points) on 16 vCPUs (AMD EPYC), summing to 86 s.", "r²SCAN DFPT permittivity and Born charges with their ground state (6 atoms, 256 k-points, further k-points of its own for the field's response): 11 s on 16 vCPUs (AMD EPYC).", "phono3py and FourPhonon, phonon Boltzmann transport with three-phonon scattering and randomly sampled four-phonon processes, after a fit of force constants to given forces (6 atoms, 2,025 three-phonon q-points): 2.9 min on 16 vCPUs (Intel Xeon).", "Together these used 6.7 vCPU-hours."]}}